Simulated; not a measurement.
{"formula": "FePd2", "space_group": "I4/mmm", "property": "electric field gradients and quadrupole couplings", "method": {"name": "r²SCAN", "program": "our DFT code", "known_error": "In our tests on 74 crystals, none a known magnet or with a U, 83 quadrupole couplings lay typically 10% from the measured ones, but small ones can be far off, and in four salts with nearly degenerate d orbitals Fe's Mössbauer splittings were mostly 1.6 to 3 times too large."}, "notes": ["The gradients are for atoms at rest. Vzz is the tensor's principal value of largest size. A coupling is the size of eQVzz/h, for the isotope's tabulated quadrupole moment Q (Stone, IAEA, INDC(NDS)-0833, 2021).", "The gradient at Pd is what is left of large parts that cancel. In our repeats of gradients over 0.3 × 10²¹ V/m² that passed our other checks, our DFT code's and VASP's sizes differed by over a quarter at 3 of 36 sites of Pd and 12 of 55 of Pt.", "The gradients are those of the magnetic state, whose order, uneven filling of the orbitals or slight distortion can give a site a gradient or an asymmetry that the structure's symmetry forbids. Where it makes a site's atoms differ, the largest is given. An NQR line leaves out the hyperfine field of that order, which would split it.", "The remaining notes are on the crystal's structure and ground state.", "r²SCAN can give a metal moments that are too large, or that the real one lacks, and can choose the wrong order."], "caution": "Some of these results are doubtful; see the notes after them.", "values": {"sites": {"Fe": {"Vzz_1e21_V_per_m2": 2.96, "asymmetry": 0.0}, "Pd": {"Vzz_1e21_V_per_m2": 3.6, "asymmetry": 0.0, "Vzz_axis": "along c", "isotope": "105Pd", "quadrupole_coupling_size_MHz": 57.5, "highest_NQR_line_MHz": 17.3}}}, "structure": {"cell": {"a": 2.745, "c": 11.269}, "sites": [["Fe", "2a", 0, 0, 0], ["Pd", "4e", 0, 0, 0.3418]], "relaxed_in": "r²SCAN", "starting_structure": "a calculated one from the Alexandria database"}, "ground_state": {"method": "r²SCAN", "program": "our DFT code", "energy_above_hull_meV_per_atom": 0, "magnetic_order": "ferromagnetic"}, "notes_on_the_results": {"notes": ["By Löwdin's projections, Pd's d orbitals hold 9.36 electrons, and dxy + dx²−y² − (dxz + dyz)/2 − dz² is +0.02, with z along the axis of Vzz. These counts move charge from anions to cations, so they compare only between sites with like neighbours, and to about 0.03 electron. A positive imbalance makes Vzz more positive, but uneven p orbitals, which aren't counted, often outweigh it.", "At Fe, a coarser mesh of k-points may change the gradient by up to a quarter, or by 0.04 × 10²¹ V/m² where it is small."]}, "run_times": {"this_property": ["Our DFT code, r²SCAN single point with electric field gradients (3 atoms, 24,696 k-points, spin-polarised): 49 s on 16 vCPUs (AMD EPYC).", "Our DFT code, r²SCAN single point with electric field gradients (3 atoms, 9,000 k-points, spin-polarised): 71 s on 4 vCPUs (AMD EPYC).", "Our DFT code, r²SCAN single point (3 atoms, 4,608 k-points, spin-polarised): 45 s on 4 vCPUs (Intel Xeon).", "Together these used 21 vCPU-minutes."]}}